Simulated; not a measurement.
{"formula": "Ba3Pd4In2", "space_group": "C2/m", "property": "Bader charges", "method": {"name": "r²SCAN, with Bader's analysis of the density", "program": "our DFT code", "known_error": "In our tests on over 100 crystals, our DFT code's and VASP's mean charges of an element differed by 0.01 e in the median, and by about 0.3 e at most, in perchlorates, where our DFT code's match a calculation with all the electrons."}, "notes": ["Sites are numbered by element in the order of the structure's list, and are given only where an element's atoms differ by 0.05 e or more.", "A Bader charge is not an oxidation state: in a salt it's usually smaller, and in an alloy it also counts how the atoms share the space.", "Our own script averages the atoms' charges, and gives any maximum of the density on a bond between two like atoms of a non-metal or metalloid to those atoms.", "Electrons between the atoms, as in an electride, count as an atom's unless the density has a maximum there."], "values": {"mean_charges_e": {"Ba": 1.19, "Pd": -0.9, "In": 0.0}, "charges_of_unlike_sites_e": {"Ba1": 1.27, "Ba2": 1.16, "Pd1": -0.98, "Pd2": -0.81}, "mean_basin_volumes_Å3": {"Ba": 28.9, "Pd": 26.6, "In": 26.8}}, "structure": {"cell": {"a": 11.615, "b": 4.677, "c": 9.226, "beta": 100.28}, "sites": [["Ba", "2a", 0, 0, 0], ["Ba", "4i", 0.3758, 0, 0.6142], ["Pd", "4i", 0.0856, 0, 0.6424], ["Pd", "4i", 0.2626, 0, 0.9135], ["In", "4i", 0.3199, 0, 0.2135]], "relaxed_in": "r²SCAN", "starting_structure": "a calculated one from the Alexandria database"}, "ground_state": {"method": "r²SCAN", "program": "our DFT code", "energy_above_hull_meV_per_atom": 12, "magnetic_order": "none"}, "run_times": {"this_property": ["Our DFT code, r²SCAN single point with Bader charges (9 atoms, 432 k-points): 18 s on 16 vCPUs (AMD EPYC)."]}}